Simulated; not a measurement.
{"formula": "PbCu2O2", "space_group": "C2/c", "property": "relaxed structure and ground state", "method": {"name": "PBE", "program": "dft", "in_general": "The crystal is relaxed with density functional theory in a plane-wave PAW code, using PBE, a GGA functional, with spin. DFT starts from a learned potential's guess (PET-MAD or PET-OMat) where that lies near the starting structure, and from the starting structure too where the guess goes far. A few collinear magnetic orders are tried wherever a moment survives, and the relaxation keeps the starting symmetry unless such an order lowers it. All this is at 0 K, for perfectly ordered crystals, without zero-point energy, spin–orbit coupling, a Hubbard U or long-range dispersion forces.", "caveats": ["Spin–orbit coupling, which is left out, may narrow or close this gap. In our tests on 186 insulators with lead, pooled over methods from PBE and r²SCAN to hybrids and G₀W₀, it took 0.3 eV off the gap in the median, and up to 1.4."]}, "values": {"volume_Å3_per_atom": 15.77, "density_g_per_cm3": 7.71, "formation_energy_eV_per_atom": -0.682, "band_gap_eV": 0.66, "least_direct_gap_eV": 0.81, "magnetic_order": "none"}, "structure": {"cell": {"a": 8.249, "b": 8.473, "c": 6.089, "beta": 132.16}, "sites": [["Pb", "4e", 0, 0.3737, 0.25], ["Cu", "4a", 0, 0, 0], ["Cu", "4c", 0.25, 0.25, 0], ["O", "8f", 0.1726, 0.1776, 0.2068]], "relaxed_in": "PBE", "starting_structure": "a measured one from the Crystallography Open Database", "before_relaxation": {"space_group": "C2/c", "cell": {"a": 8.222, "b": 8.289, "c": 6.015, "beta": 132.62}, "sites": [["Pb", "4e", 0, 0.3725, 0.25], ["Cu", "4a", 0, 0, 0], ["Cu", "4c", 0.25, 0.25, 0], ["O", "8f", 0.1708, 0.1833, 0.2101]]}}, "measured": ["Measured at an unlisted temperature: a = 8.222 Å, b = 8.289 Å, c = 6.015 Å and β = 132.62° (Szillat and Teske, Zeitschrift für anorganische und allgemeine Chemie 620, 1307, 1994; COD 1535315). The relaxed volume is 4.6% larger. In the measured cell, the relaxed fractional coordinates put every atom within 0.06 Å of its measured place."], "notes_on_the_results": {"notes": ["Relaxed PbCu₂O₂: space group C2/c, 10 atoms in the primitive cell, 15.77 Å³ per atom, 7.71 g/cm³", "Neighbours: Pb has 4 O (2 at 2.32 and 2 at 2.54 Å) [PbO₄, all to one side, with angles of 80, 86, 88 and 160°]. Cu1 has 2 O at 1.86 Å (180° apart). Cu2 has 2 O at 1.86 Å (180° apart). O has 2 Cu at 1.86 Å (105° apart) and 2 Pb at 2.32 and 2.54 Å. The shortest Cu–Cu distance is 2.96 Å, Pb–Cu 3.45 Å and Pb–Pb 3.72 Å.", "Formation energy: −0.682 eV per atom, from fcc Pb (space group Fm-3m), fcc Cu (space group Fm-3m) and O₂ molecules.", "Magnetism: no moments survive from a start with parallel spins.", "Band gap (PBE): 0.66 eV, indirect, from a point near k = (0.29, 0.02, −0.44) to the zone-boundary point k = (0, 1, 0). The least direct gap is 0.81 eV, at the zone-boundary point k = (0, 1, 0). Spin–orbit coupling, which is left out, may narrow or close this gap. In our tests on 186 insulators with lead, pooled over methods from PBE and r²SCAN to hybrids and G₀W₀, it took 0.3 eV off the gap in the median, and up to 1.4. Here k is in the reciprocal axes of the conventional cell."]}, "run_times": {"this_calculation": ["PBE single point, 2 runs (10 atoms): 10 s (60 k-points, spin-polarised) and 11 s (245 k-points) on 4 vCPUs (Intel Xeon).", "PBE relaxation (10 atoms, 60 k-points, 7 steps): 13 s on 4 vCPUs (Intel Xeon).", "PBE single point with band energies (10 atoms, 144 k-points, bands at 241 k-points): 6 s on 16 vCPUs (AMD EPYC).", "PBE single point with band energies, 2 runs (10 atoms, 144 k-points): 12 s (bands at 53 k-points) and 12 s (bands at 30 k-points) on 4 vCPUs (Intel Xeon).", "Together these used 5.5 vCPU-minutes."]}}